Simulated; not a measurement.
{"material": "Zr₅Te₄ on 6H-SiC(0001)", "family": "contacts to silicon carbide", "design": {"semiconductor": "6H-SiC", "face": "(0001)", "contact": "Zr5Te4"}, "name": "Zr₅Te₄ on 6H-SiC(0001)", "semiconductor": "6H-SiC", "semiconductor_face": "(0001)", "contact": "Zr5Te4", "contact_structure": "relaxed from COD 8101423", "contact_space_group": "I4/m", "spin": "none, so any magnetic order is left out", "terminating_element": null, "segregated_element": null, "method": "Periodic cells of alternating semiconductor and contact, each with two interfaces and its own orientation of the contact, which takes the strain. The learned potential PET-MAD chose each cell's endings and arrangement. Our DFT code then relaxed all but the semiconductor's middle in r²SCAN (PAW, 480 eV). A barrier joins r²SCAN's Fermi level to the bulk's HSE06 band edges through the electrostatic potential in that middle, with spin–orbit coupling in the valence edge. It is the named face's, and the interface energy is the mean of that face's and the opposite one's. The interface energy is against the bulk semiconductor and the strained contact, whose strain energy is the learned potential's, at the chemical potentials given, which are in the middle of any range that is left free, and against the pure element for any added atoms. That with no reservoir has each cell at the potentials that favour it least, of those that the two crystals allow. A relaxation has settled once its forces are under 0.12 eV/Å and the next step promises under 0.03 eV, or once they are under 0.35 eV/Å and two steps have gained under 0.03 eV.", "check_against_measurements": {"summary": "This method failed its comparison with measurements on such contacts. Against 8 published barriers of cleanly laid or reacted contacts on bare 6H-SiC, it was 0.39 eV off (root mean square), and 0.18 eV too high on average. Seven more, on oxygen-covered 3C-SiC, were 0.71 eV too low. Over all 15, the difference between two contacts was 0.51 eV off, which is worse than the 0.41 eV of predicting none, and had the right sign in only 12 of 23 pairs that differ by 0.2 eV or more. Most compounds, and interface energies, are unchecked. The calculated gaps are 0.11 to 0.14 eV under the measured ones in Hara's thesis (Kyoto University). So these values are this method's, and aren't known to be a real contact's.", "properties": {}}, "notes": ["with one cell, the barrier is that of the arrangement found, and another search could give a different one", "on this polar face the barrier is rough, as the potential's slope in the semiconductor's middle is followed in a straight line to the face", "every interface is clean and at 0 K; the search lets the outer 3 to 4 Å of each crystal mix, which for a reactive metal can take up most or all of the contact, as that may be only 11 Å thick", "the search is short and can miss the lowest arrangement, and the barriers have no image lowering or band bending", "the k-mesh is shifted to leave out the zone's centre, so states at a band's very edge aren't sampled; a negative barrier means that the Fermi level lies in the band, and its size is rough", "VASP supplied the band edges' small steps from the k-mesh to the true extrema, and the spin–orbit shift", "the search could add or remove outer atoms, so the element that meets the contact needn't be the one that usually ends this face"], "electron_barrier_eV": 0.86, "hole_barrier_eV": 2.05, "hse06_band_gap_eV": 2.91, "interface_energy_J_per_m2": 1.76, "interface_energy_with_no_reservoir_J_per_m2": 1.93, "values_are": "means over the cells", "cells_without_a_result": 0, "barrier_standard_error_eV": 0.27, "barrier_standard_error_is": "from the 0.27 eV by which such a contact's cells usually scatter", "chemical_potentials_against_the_elements_eV": {"Si": -0.36, "C": -0.36, "Zr": -0.87, "Te": -1.09}, "cells": [{"contact_face": "(101)", "contact_strains_percent": [6.8, -1.8], "area_angstrom2": 65.6, "formula": "C72Si73Te15Zr20", "electron_barrier_eV": 0.86, "hole_barrier_eV": 2.05, "interface_energy_J_per_m2": 1.76, "rough_electron_barrier_at_the_opposite_face_eV": 1.13, "k_mesh": [4, 4, 1], "largest_force_eV_per_angstrom": 0.085, "relaxation_settled": true, "thickest_mixed_layer_angstrom": 0.5, "contact_atoms": 35, "contact_atoms_over_3.6_angstrom_from_the_semiconductors": 21, "structure_from_the_learned_potential": {"lattice_angstrom": [[-1.538, 7.993, 0.0], [-7.692, -2.664, 0.0], [1.992, 2.468, 37.324]], "species": ["Zr", "Te", "Te", "Te", "Zr", "Zr", "Zr", "Zr", "Zr", "C", "C", "C", "C", "C", "C", "C", "C", "Si", "Si", "Si", "Si", "Si", "Si", "Si", "Si", "C", "C", "C", "C", "C", "C", "C", "C", "Si", "Si", "Si", "Si", "Si", "Si", "Si", "Si", "C", "C", "C", "C", "C", "C", "C", "C", "Si", "Si", "Si", "Si", "Si", "Si", "Si", "Si", "C", "C", "C", "C", "C", "C", "C", "C", "Si", "Si", "Si", "Si", "Si", "Si", "Si", "Si", "C", "C", "C", "C", "C", "C", "C", "C", "Si", "Si", "Si", "Si", "Si", "Si", "Si", "Si", "C", "C", "C", "C", "C", "C", "C", "C", "Si", "Si", "Si", "Si", "Si", "Si", "Si", "Si", "C", "C", "C", "C", "C", "C", "C", "C", "Si", "Si", "Si", "Si", "Si", "Si", "Si", "Si", "C", "C", "C", "C", "C", "C", "C", "C", "Si", "Si", "Si", "Si", "Si", "Si", "Si", "Si", "C", "C", "C", "C", "C", "C", "C", "C", "Si", "Si", "Si", "Si", "Si", "Si", "Si", "Si", "Te", "Te", "Te", "Zr", "Si", "Zr", "Zr", "Zr", "Te", "Te", "Zr", "Te", "Te", "Zr", "Zr", "Zr", "Zr", "Te", "Te", "Zr", "Te", "Te", "Zr", "Zr", "Zr", "Zr", "Te"], "cartesian_positions_angstrom": [[-7.986, -0.746, -14.493], [-2.532, 4.029, -14.486], [-7.033, 5.409, -13.92], [-2.514, -0.002, -13.382], [-7.54, 2.73, -12.256], [-5.911, -0.018, -12.121], [-7.675, -2.654, -12.01], [-3.162, 5.46, -12.015], [-1.612, 2.659, -11.982], [-7.675, 0.889, -10.47], [-6.204, 3.506, -10.439], [-3.072, 3.569, -10.421], [-6.163, -1.742, -10.393], [-1.539, 6.228, -10.416], [-4.653, 0.826, -10.39], [-4.577, 6.164, -10.369], [-1.5, 0.937, -10.336], [-3.143, 1.738, -9.796], [-4.672, 4.38, -9.803], [-7.648, 4.462, -9.773], [-4.562, -0.949, -9.767], [-6.139, 1.777, -9.764], [-1.522, 4.469, -9.752], [-3.12, 7.152, -9.727], [-7.666, -0.863, -9.677], [-3.084, 1.777, -7.89], [-7.698, 4.447, -7.879], [-4.625, 4.421, -7.888], [-1.536, 4.442, -7.874], [-6.16, 1.77, -7.868], [-4.61, -0.9, -7.865], [-3.07, 7.11, -7.854], [-7.684, -0.868, -7.82], [-3.091, 5.322, -7.25], [-7.69, 2.668, -7.238], [-6.15, 5.321, -7.237], [-4.62, 2.658, -7.239], [-3.081, 0.002, -7.235], [-1.551, 2.666, -7.233], [-6.137, 0.003, -7.22], [-7.687, -2.661, -7.224], [-6.148, 0.001, -5.336], [-7.694, 2.665, -5.348], [-3.077, 0.002, -5.346], [-4.617, 2.662, -5.347], [-6.154, 5.325, -5.346], [0.001, 0.0, -5.34], [-1.545, 2.666, -5.346], [-3.081, 5.327, -5.356], [-7.692, -0.886, -4.719], [-1.542, 4.442, -4.721], [-4.613, -0.89, -4.717], [-6.154, 1.777, -4.717], [-7.691, 4.44, -4.717], [-3.077, 7.104, -4.721], [-3.08, 1.776, -4.717], [-4.616, 4.438, -4.72], [-7.692, -0.888, -2.831], [-1.538, 4.441, -2.831], [-4.615, -0.888, -2.831], [-6.153, 1.776, -2.831], [-7.692, 4.441, -2.831], [-3.077, 7.105, -2.831], [-3.077, 1.776, -2.831], [-4.615, 4.441, -2.831], [-1.538, 0.888, -2.204], [-3.077, 3.553, -2.204], [-6.153, -1.776, -2.204], [-7.692, 0.888, -2.204], [-1.538, 6.217, -2.204], [-4.615, 6.217, -2.204], [-4.615, 0.888, -2.204], [-6.153, 3.553, -2.204], [-1.538, 0.888, -0.317], [-3.077, 3.553, -0.317], [-6.153, -1.776, -0.317], [-7.692, 0.888, -0.317], [-1.538, 6.217, -0.317], [-4.615, 6.217, -0.317], [-4.615, 0.888, -0.317], [-6.153, 3.553, -0.317], [-6.153, 0.0, 0.314], [-7.692, 2.664, 0.314], [-3.077, 0.0, 0.314], [-4.615, 2.664, 0.314], [-6.153, 5.329, 0.314], [0.0, 0.0, 0.314], [-1.538, 2.664, 0.314], [-3.077, 5.329, 0.314], [-6.153, 0.0, 2.206], [-7.692, 2.664, 2.206], [-3.077, 0.0, 2.206], [-4.615, 2.664, 2.206], [-6.153, 5.329, 2.206], [0.0, 0.0, 2.206], [-1.538, 2.664, 2.206], [-3.077, 5.329, 2.206], [-1.538, 0.888, 2.831], [-3.077, 3.553, 2.831], [-6.153, -1.776, 2.831], [-7.692, 0.888, 2.831], [-1.538, 6.217, 2.831], [-4.615, 6.217, 2.831], [-4.615, 0.888, 2.831], [-6.153, 3.553, 2.831], [-1.538, 0.886, 4.729], [-3.079, 3.55, 4.722], [-6.149, -1.771, 4.722], [-7.695, 0.885, 4.719], [-1.54, 6.222, 4.728], [-4.612, 6.219, 4.731], [-4.613, 0.888, 4.718], [-6.155, 3.554, 4.726], [-7.689, -0.892, 5.345], [-1.542, 4.441, 5.334], [-4.612, -0.882, 5.348], [-6.155, 1.769, 5.331], [-7.693, 4.45, 5.345], [-3.077, 7.108, 5.361], [-3.078, 1.773, 5.346], [-4.614, 4.44, 5.343], [-6.159, 1.758, 7.212], [-1.539, 4.442, 7.223], [-4.61, -0.874, 7.248], [-7.687, -0.897, 7.239], [-7.692, 4.46, 7.248], [-3.082, 1.776, 7.249], [-3.079, 7.109, 7.283], [-4.608, 4.439, 7.249], [-7.681, 2.663, 7.816], [-4.644, 2.647, 7.84], [-6.141, 5.352, 7.85], [-3.06, 5.324, 7.871], [-1.525, 2.664, 7.842], [-6.159, -0.007, 7.886], [-0.004, 0.013, 7.896], [-3.088, 0.008, 7.902], [-7.662, 2.676, 9.669], [-1.51, 2.664, 9.717], [-6.124, 5.371, 9.753], [-4.678, 2.632, 9.747], [-6.171, -0.024, 9.772], [-3.039, 5.313, 9.816], [-3.099, 0.03, 9.856], [-1.547, 7.994, 9.874], [-4.607, 4.41, 10.274], [-7.651, 4.426, 10.27], [-3.077, 1.855, 10.302], [-3.108, 7.099, 10.409], [-1.421, 4.431, 10.424], [-6.241, 1.72, 10.487], [-7.697, -0.858, 10.496], [-4.666, -0.868, 10.561], [-3.091, 3.235, 12.507], [-6.948, 4.177, 12.683], [-3.598, 6.858, 12.985], [-7.932, 1.44, 12.997], [-7.607, -1.172, 13.064], [-4.948, -0.985, 13.492], [-2.28, 1.431, 14.5], [-8.957, 4.616, 14.738], [-5.278, 1.592, 14.811], [-1.76, 4.31, 15.606], [-7.223, -0.467, 15.865], [-6.397, 5.49, 16.037], [-1.533, 0.019, 16.913], [-7.019, 2.622, 16.92], [-4.453, 0.212, 17.263], [-1.625, 2.738, 18.126], [-8.209, 5.651, 18.347], [-4.531, 2.93, 18.466], [-1.17, 5.508, 19.173], [-6.568, 0.719, 19.438], [-4.243, -1.37, 19.769], [-0.855, 1.139, 20.466], [-6.412, 3.76, 20.531], [-3.787, 1.382, 20.826], [-1.154, 3.85, 21.515], [-6.092, -1.255, 22.09], [-4.007, 3.976, 22.512]]}, "structure_relaxed_in_r2scan": {"lattice_angstrom": [[-1.538, 7.993, 0.0], [-7.692, -2.664, 0.0], [1.961, 2.451, 37.322]], "species": ["Zr", "Te", "Te", "Te", "Zr", "Zr", "Zr", "Zr", "Zr", "C", "C", "C", "C", "C", "C", "C", "C", "Si", "Si", "Si", "Si", "Si", "Si", "Si", "Si", "C", "C", "C", "C", "C", "C", "C", "C", "Si", "Si", "Si", "Si", "Si", "Si", "Si", "Si", "C", "C", "C", "C", "C", "C", "C", "C", "Si", "Si", "Si", "Si", "Si", "Si", "Si", "Si", "C", "C", "C", "C", "C", "C", "C", "C", "Si", "Si", "Si", "Si", "Si", "Si", "Si", "Si", "C", "C", "C", "C", "C", "C", "C", "C", "Si", "Si", "Si", "Si", "Si", "Si", "Si", "Si", "C", "C", "C", "C", "C", "C", "C", "C", "Si", "Si", "Si", "Si", "Si", "Si", "Si", "Si", "C", "C", "C", "C", "C", "C", "C", "C", "Si", "Si", "Si", "Si", "Si", "Si", "Si", "Si", "C", "C", "C", "C", "C", "C", "C", "C", "Si", "Si", "Si", "Si", "Si", "Si", "Si", "Si", "C", "C", "C", "C", "C", "C", "C", "C", "Si", "Si", "Si", "Si", "Si", "Si", "Si", "Si", "Te", "Te", "Te", "Zr", "Si", "Zr", "Zr", "Zr", "Te", "Te", "Zr", "Te", "Te", "Zr", "Zr", "Zr", "Zr", "Te", "Te", "Zr", "Te", "Te", "Zr", "Zr", "Zr", "Zr", "Te"], "cartesian_positions_angstrom": [[-7.993, -0.744, -14.496], [-2.545, 3.966, -14.487], [-7.087, 5.416, -13.915], [-2.463, -0.017, -13.434], [-7.58, 2.681, -12.224], [-5.98, -0.003, -12.066], [-7.681, -2.651, -11.966], [-3.163, 5.422, -12.021], [-1.626, 2.651, -11.986], [-7.671, 0.886, -10.447], [-6.189, 3.514, -10.416], [-3.068, 3.57, -10.42], [-6.165, -1.744, -10.382], [-1.535, 6.223, -10.439], [-4.645, 0.854, -10.384], [-4.584, 6.176, -10.364], [-1.494, 0.932, -10.331], [-3.136, 1.753, -9.794], [-4.667, 4.397, -9.8], [-7.635, 4.456, -9.774], [-4.558, -0.927, -9.774], [-6.121, 1.794, -9.749], [-1.528, 4.461, -9.773], [-3.123, 7.141, -9.741], [-7.67, -0.862, -9.68], [-3.082, 1.778, -7.887], [-7.701, 4.447, -7.878], [-4.622, 4.421, -7.884], [-1.532, 4.446, -7.884], [-6.162, 1.769, -7.856], [-4.61, -0.899, -7.869], [-3.066, 7.109, -7.862], [-7.683, -0.868, -7.821], [-3.087, 5.322, -7.257], [-7.69, 2.668, -7.24], [-6.148, 5.323, -7.243], [-4.618, 2.66, -7.239], [-3.079, 0.002, -7.243], [-1.549, 2.669, -7.24], [-6.137, 0.003, -7.221], [-7.688, -2.66, -7.23], [-6.147, 0.0, -5.333], [-7.694, 2.666, -5.345], [-3.075, 0.001, -5.347], [-4.615, 2.661, -5.344], [-6.153, 5.325, -5.346], [0.002, 0.001, -5.34], [-1.543, 2.668, -5.345], [-3.078, 5.327, -5.355], [-7.691, -0.885, -4.719], [-1.541, 4.443, -4.721], [-4.612, -0.89, -4.718], [-6.153, 1.777, -4.718], [-7.691, 4.441, -4.718], [-3.076, 7.104, -4.722], [-3.078, 1.776, -4.718], [-4.615, 4.438, -4.722], [-7.692, -0.888, -2.831], [-1.538, 4.441, -2.831], [-4.615, -0.888, -2.831], [-6.153, 1.776, -2.831], [-7.692, 4.441, -2.831], [-3.077, 7.105, -2.831], [-3.077, 1.776, -2.831], [-4.615, 4.441, -2.831], [-1.538, 0.888, -2.204], [-3.077, 3.553, -2.204], [-6.153, -1.776, -2.204], [-7.692, 0.888, -2.204], [-1.538, 6.217, -2.204], [-4.615, 6.217, -2.204], [-4.615, 0.888, -2.204], [-6.153, 3.553, -2.204], [-1.538, 0.888, -0.317], [-3.077, 3.553, -0.317], [-6.153, -1.776, -0.317], [-7.692, 0.888, -0.317], [-1.538, 6.217, -0.317], [-4.615, 6.217, -0.317], [-4.615, 0.888, -0.317], [-6.153, 3.553, -0.317], [-6.153, 0.0, 0.314], [-7.692, 2.664, 0.314], [-3.077, 0.0, 0.314], [-4.615, 2.664, 0.314], [-6.153, 5.329, 0.314], [0.0, 0.0, 0.314], [-1.538, 2.664, 0.314], [-3.077, 5.329, 0.314], [-6.153, 0.0, 2.206], [-7.692, 2.664, 2.206], [-3.077, 0.0, 2.206], [-4.615, 2.664, 2.206], [-6.153, 5.329, 2.206], [0.0, 0.0, 2.206], [-1.538, 2.664, 2.206], [-3.077, 5.329, 2.206], [-1.538, 0.888, 2.831], [-3.077, 3.553, 2.831], [-6.153, -1.776, 2.831], [-7.692, 0.888, 2.831], [-1.538, 6.217, 2.831], [-4.615, 6.217, 2.831], [-4.615, 0.888, 2.831], [-6.153, 3.553, 2.831], [-1.538, 0.886, 4.725], [-3.078, 3.55, 4.72], [-6.148, -1.771, 4.717], [-7.695, 0.884, 4.716], [-1.539, 6.221, 4.726], [-4.613, 6.217, 4.728], [-4.612, 0.888, 4.715], [-6.154, 3.553, 4.723], [-7.688, -0.893, 5.345], [-1.54, 4.439, 5.339], [-4.611, -0.882, 5.351], [-6.154, 1.768, 5.332], [-7.69, 4.452, 5.344], [-3.078, 7.107, 5.36], [-3.078, 1.773, 5.35], [-4.612, 4.44, 5.348], [-6.158, 1.756, 7.204], [-1.534, 4.438, 7.223], [-4.61, -0.876, 7.246], [-7.688, -0.9, 7.231], [-7.686, 4.46, 7.235], [-3.081, 1.777, 7.246], [-3.08, 7.106, 7.273], [-4.607, 4.438, 7.245], [-7.677, 2.665, 7.82], [-4.649, 2.644, 7.847], [-6.136, 5.351, 7.863], [-3.055, 5.321, 7.875], [-1.521, 2.66, 7.854], [-6.161, -0.008, 7.891], [0.0, 0.005, 7.886], [-3.089, 0.01, 7.906], [-7.658, 2.68, 9.661], [-1.503, 2.662, 9.728], [-6.115, 5.361, 9.774], [-4.673, 2.628, 9.744], [-6.173, -0.028, 9.766], [-3.035, 5.315, 9.81], [-3.095, 0.029, 9.848], [-1.536, 7.983, 9.842], [-4.59, 4.403, 10.245], [-7.649, 4.413, 10.274], [-3.071, 1.856, 10.301], [-3.1, 7.102, 10.388], [-1.412, 4.433, 10.44], [-6.245, 1.712, 10.516], [-7.684, -0.877, 10.488], [-4.67, -0.864, 10.584], [-3.194, 3.232, 12.504], [-6.971, 4.197, 12.695], [-3.603, 6.916, 12.972], [-8.003, 1.478, 13.023], [-7.549, -1.104, 12.989], [-4.948, -0.939, 13.471], [-2.226, 1.506, 14.531], [-8.94, 4.627, 14.756], [-5.273, 1.585, 14.855], [-1.753, 4.354, 15.625], [-7.221, -0.468, 15.838], [-6.371, 5.501, 16.026], [-1.538, 0.004, 16.901], [-7.029, 2.697, 16.962], [-4.447, 0.182, 17.295], [-1.613, 2.751, 18.149], [-8.183, 5.612, 18.323], [-4.537, 2.926, 18.468], [-1.193, 5.51, 19.166], [-6.561, 0.71, 19.498], [-4.244, -1.403, 19.789], [-0.836, 1.088, 20.449], [-6.446, 3.752, 20.517], [-3.775, 1.372, 20.841], [-1.224, 3.791, 21.42], [-6.088, -1.354, 22.108], [-4.042, 3.954, 22.537]]}}], "notes_on_the_results": {"notes": ["the search could add or remove atoms at the chemical potentials given, as if from a reservoir, and the interface energy includes what that gained; had the two crystals been their only source, with pure elements left over, the same cells would give 1.93 J/m², or less if those elements reacted in turn"]}, "run_times": ["structure search with the learned potential PET-MAD (180 atoms): 1,009 s on 16 vCPUs (AMD EPYC).", "r²SCAN relaxation in our DFT code (180 atoms): 188 s on 16 vCPUs (Intel Xeon).", "r²SCAN single point in our DFT code (180 atoms): 558 s on 16 vCPUs (AMD EPYC)."]}